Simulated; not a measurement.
{"formula": "Ba2CaMg16", "space_group": "R3m", "property": "orbital make-up of the electronic states", "method": {"name": "r²SCAN, with Löwdin's projections of the states", "program": "our DFT code", "known_error": "In our tests on 61 crystals, our DFT code and VASP agreed within 0.05 eV on a centre and 1 point on a share nine times in ten, but another choice of orbitals often changes a share by 10 to 60% of itself, and typically moves a centre by 0.1 eV, or by 0.3 for an early metal's d and 0.7 for a metal's p."}, "notes": ["Our DFT code projects the states on free atoms' orbitals, made orthogonal by Löwdin's method, and our own script averages over energy, so counts and shares are approximate.", "A shell's centre is the mean energy of the middle 80% of its filled states, over all its element's atoms, and its marks are the means around their 10% and 90% points. Its count includes its share of the bonds, so a formally empty shell has one too.", "Energies are from the Fermi level, and states are counted down to −17 eV. A shell may have gaps between its marks, so its centre is a mean and needn't be a level. Weight in a distant band can pull a mark far out, and the centre too.", "Densities of states are of both spins, and are converged to about 5%, except beside narrow peaks and in dips. Those at the Fermi level are averaged over about 0.1 eV, so beside a steep edge they take in its tail.", "The empty d shells of Ba and Ca are projected on for the shares, and not for the counts.", "The d shells of Ba and Ca are wide enough to take in part of the neighbours' states, so their weight at the Fermi level can be too high.", "These states are calculated without spin–orbit coupling, which would split Ba 5p."], "caution": "Some of these results are doubtful; see the notes after them.", "values": {"filled_shells": {"Ba 5p": {"electrons_per_atom": 6.0, "centre_eV": -13.87, "lower_mark_eV": -14.0, "upper_mark_eV": -13.8}}, "states_at_the_fermi_level_per_eV_per_atom": 0.54, "mean_states_per_eV_per_atom_in_ranges_from_the_fermi_level": {"−1.5 to 0 eV": 0.5, "−0.3 to 0 eV": 0.5, "0 to 0.3 eV": 0.47, "0 to 1.5 eV": 0.51}, "shares_at_the_fermi_level_percent": {"Ba 5d": 24, "Ca 3d": 6, "the rest": 70}, "states_at_the_fermi_level_per_eV_per_atom_of_its_element": {"Ba 5d": 1.24, "Ca 3d": 0.61}}, "structure": {"cell": {"a": 10.772, "c": 15.602}, "sites": [["Ba", "3a", 0, 0, 0], ["Ba", "3a", 0, 0, 0.3159], ["Ca", "3a", 0, 0, 0.5665], ["Mg", "3a", 0, 0, 0.7713], ["Mg", "9b", 0.1644, 0.8356, 0.1443], ["Mg", "9b", 0.1668, 0.8332, 0.8355], ["Mg", "9b", 0.1699, 0.8301, 0.4906], ["Mg", "18c", 0.0005, 0.2986, 0.6579]], "relaxed_in": "r²SCAN", "starting_structure": "a calculated one from the Alexandria database"}, "ground_state": {"method": "r²SCAN", "program": "our DFT code", "energy_above_hull_meV_per_atom": 14, "magnetic_order": "none"}, "notes_on_the_results": {"notes": ["Within 1.5 eV of the Fermi level the density of states, per eV and atom and averaged over about 0.1 eV, is highest (0.71) at +1.20 eV. Within 1.5 eV of the Fermi level it is lowest (0.39) at +0.30 eV.", "The rest of the states lies in shells that aren't named, such as most elements' outer s, or in no orbital, as between the atoms. At the Fermi level it is so large that the named shells are a poor description. Most metals' empty p shells aren't projected on, so their neighbours' counts and shares take in part of that weight."]}, "run_times": {"this_property": ["Our DFT code, r²SCAN single point with density of states, 2 runs (19 atoms, 5×5×5 k-mesh, 8×8×8 k-mesh for the density of states): 51 to 61 s each on 16 vCPUs (AMD EPYC).", "Of these, the runs added for the analysis of the shells (methods run: r²SCAN) used 16 vCPU-minutes.", "Of these, the runs added for the analysis of the Fermi level (methods run: r²SCAN) used 14 vCPU-minutes.", "A calculation may also rest on runs that weren't added for it."]}}